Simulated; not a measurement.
{"formula": "Na3CoCl6", "space_group": "P-1", "property": "electric field gradients and quadrupole couplings", "method": {"name": "r²SCAN+U (U = 2.3 eV on Co)", "program": "dft", "known_error": "In our tests on 74 crystals, none a known magnet or with a U, 83 quadrupole couplings lay typically 10% from the measured ones, but small ones can be far off, and in four salts with nearly degenerate d orbitals Fe's Mössbauer splittings were mostly 1.6 to 3 times too large."}, "notes": ["The gradients are for atoms at rest. Vzz is the tensor's principal value of largest size. A coupling is the size of eQVzz/h, for the isotope's tabulated quadrupole moment Q (Stone, IAEA, INDC(NDS)-0833, 2021). A site's number counts its element's sites in the structure's order.", "The gradients are those of the magnetic state, whose order, uneven filling of the orbitals or slight distortion can give a site a gradient or an asymmetry that the structure's symmetry forbids. Where it makes a site's atoms differ, the largest is given. An NQR line leaves out the hyperfine field of that order, which would split it.", "The remaining notes are on the crystal's structure and ground state.", "The crystal's structure is within 0.1 Å of space group R-3.", "In our tests on five chlorides and bromides, the gap in r²SCAN with a U was up to 1.5 eV too narrow.", "r²SCAN+U can choose the wrong magnetic order, or give one to a crystal that really has none.", "With a U, an order of the d orbitals can distort a crystal far more than it really does."], "caution": "Some of these results are doubtful; see the notes after them.", "structure": {"cell": {"a": 7.817, "b": 7.824, "c": 7.899, "alpha": 90.63, "beta": 91.14, "gamma": 90.96}, "sites": [["Na", "2i", 0.0743, 0.5833, 0.7468], ["Na", "2i", 0.2499, 0.9305, 0.419], ["Na", "2i", 0.4205, 0.2563, 0.9287], ["Co", "1a", 0, 0, 0], ["Co", "1h", 0.5, 0.5, 0.5], ["Cl", "2i", 0.0517, 0.9309, 0.7089], ["Cl", "2i", 0.0699, 0.2916, 0.9533], ["Cl", "2i", 0.2136, 0.5659, 0.4191], ["Cl", "2i", 0.2913, 0.9546, 0.0727], ["Cl", "2i", 0.4207, 0.2148, 0.5681], ["Cl", "2i", 0.4351, 0.5832, 0.7861]], "relaxed_in": "r²SCAN+U (U = 2.3 eV on Co)", "starting_structure": "a calculated one from the Alexandria database"}, "values": {"sites": {"Na1": {"Vzz_1e21_V_per_m2": 0.23, "asymmetry": 0.92, "isotope": "23Na", "quadrupole_coupling_size_MHz": 0.582, "highest_NQR_line_MHz": 0.329}, "Na2": {"Vzz_1e21_V_per_m2": 0.29, "asymmetry": 0.91, "isotope": "23Na", "quadrupole_coupling_size_MHz": 0.727, "highest_NQR_line_MHz": 0.411}, "Na3": {"Vzz_1e21_V_per_m2": -0.27, "asymmetry": 0.37, "isotope": "23Na", "quadrupole_coupling_size_MHz": 0.69, "highest_NQR_line_MHz": 0.352}, "Co1": {"Vzz_1e21_V_per_m2": 19.4, "asymmetry": 0.12, "isotope": "59Co", "quadrupole_coupling_size_MHz": 197, "highest_NQR_line_MHz": 42.2}, "Co2": {"Vzz_1e21_V_per_m2": 19.3, "asymmetry": 0.13, "isotope": "59Co", "quadrupole_coupling_size_MHz": 196, "highest_NQR_line_MHz": 41.9}, "Cl1": {"Vzz_1e21_V_per_m2": 11.8, "asymmetry": 0.03, "Vzz_axis": "towards a neighbouring Co", "isotope": "35Cl", "quadrupole_coupling_size_MHz": 23.3, "highest_NQR_line_MHz": 11.7}, "Cl2": {"Vzz_1e21_V_per_m2": 12.9, "asymmetry": 0.15, "Vzz_axis": "towards a neighbouring Co", "isotope": "35Cl", "quadrupole_coupling_size_MHz": 25.5, "highest_NQR_line_MHz": 12.8}, "Cl3": {"Vzz_1e21_V_per_m2": 12.9, "asymmetry": 0.12, "Vzz_axis": "towards a neighbouring Co", "isotope": "35Cl", "quadrupole_coupling_size_MHz": 25.4, "highest_NQR_line_MHz": 12.7}, "Cl4": {"Vzz_1e21_V_per_m2": 13.0, "asymmetry": 0.17, "Vzz_axis": "towards a neighbouring Co", "isotope": "35Cl", "quadrupole_coupling_size_MHz": 25.6, "highest_NQR_line_MHz": 12.9}, "Cl5": {"Vzz_1e21_V_per_m2": 12.8, "asymmetry": 0.07, "Vzz_axis": "towards a neighbouring Co", "isotope": "35Cl", "quadrupole_coupling_size_MHz": 25.2, "highest_NQR_line_MHz": 12.6}, "Cl6": {"Vzz_1e21_V_per_m2": 11.7, "asymmetry": 0.07, "Vzz_axis": "towards a neighbouring Co", "isotope": "35Cl", "quadrupole_coupling_size_MHz": 23.1, "highest_NQR_line_MHz": 11.6}}}, "ground_state": {"method": "r²SCAN+U", "program": "dft", "energy_above_hull_meV_per_atom": 69, "magnetic_order": "antiferromagnetic"}, "notes_on_the_results": {"notes": ["By Löwdin's projections, Cl2's p orbital along the axis of Vzz holds 1.75 electrons, and the two across it 1.94 each on average; Cl3's p orbital along the axis of Vzz holds 1.75 electrons, and the two across it 1.94 each on average; Cl4's p orbital along the axis of Vzz holds 1.75 electrons, and the two across it 1.94 each on average. These counts move charge from anions to cations, so they compare only between sites with like neighbours, and to about 0.03 electron. In our tests an imbalance of under 0.2 electron followed the gradient poorly.", "Where the asymmetry is near 1, Vzz's sign and axis say little.", "The remaining notes are on the crystal's structure and ground state.", "The crystal's relaxation began in space group R-3 with 20 atoms in the primitive cell, and didn't keep that symmetry.", "The electrons with a U may settle in several states, and this is the lowest that a search found in this cell."]}, "run_times": {"this_property": ["r²SCAN+U single point with electric field gradients (40 atoms, 48 k-points, spin-polarised): 2.0 min on 16 vCPUs (Intel Xeon).", "r²SCAN+U single point (40 atoms, 48 k-points, spin-polarised): 2.9 min on 16 vCPUs (Intel Xeon).", "Together these used 79 vCPU-minutes."]}}